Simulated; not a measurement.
{"formula": "Fe2As", "space_group": "P4/nmm", "property": "sound speeds, the Debye temperature, and rough estimates of the thermal conductivity", "method": {"name": "Christoffel's equation for sound, starting from the crystal as relaxed in PBEsol", "program": "dft", "run_in": "PBEsol", "by_quantity": ["Debye temperature, longitudinal speed of sound, transverse speed of sound: PBEsol, from the elastic constants"], "in_general": "The elastic constants, from strained cells in the ground state's own method, give the speeds and the Debye temperature. Cahill's model gives the conductivity of a glass, and Slack's formula a rough one for the crystal, with no scattering calculated and the anharmonicity guessed from Poisson's ratio. In our test on 51 measured crystals, with r²SCAN's elastic constants, Slack's was typically off by a factor of 2.6, either way. The ground state's own program gives the stresses. Our own scripts fit the elastic constants to them, and apply the published formulas."}, "structure": {"origin_choice": 2, "cell": {"a": 3.555, "c": 5.78}, "sites": [["Fe", "2a", 0.75, 0.25, 0], ["Fe", "2c", 0.25, 0.25, 0.3292], ["As", "2c", 0.25, 0.25, 0.7332]], "relaxed_in": "PBEsol", "starting_structure": "a measured one from the Crystallography Open Database"}, "values": {"longitudinal_sound_speed_of_a_polycrystal_in_km/s": 5.24, "shear_sound_speed_of_a_polycrystal_in_km/s": 2.32, "Debye_mean_of_the_sound_speeds_in_km/s": 2.58, "highest_sound_speed_in_any_direction_in_km/s": 6.38, "lowest_sound_speed_in_any_direction_in_km/s": 1.73, "acoustic_impedance_of_a_polycrystal_in_MRayl": 44.5, "Debye_temperature_from_the_elastic_constants_in_K": 334, "least_lattice_thermal_conductivity_at_300_K_by_Cahill's_model_in_W/(m_K)": 0.92, "lattice_thermal_conductivity_at_300_K_by_Slack's_formula_in_W/(m_K)": null}, "notes_on_the_results": {"notes": ["Sound, from the elastic constants by the DFT code's PBEsol: in a polycrystal 5.24 km/s lengthwise and 2.32 in shear, from a bulk modulus of 172 GPa, a shear modulus of 45.6 GPa and a density of 8.49 g/cm³. Its acoustic impedance is 44.5 MRayl.", "The three waves' speeds in km/s are 5.19, 2.90 and 1.73 along a; 6.38, 1.73 and 1.73 along c. Over all directions they range from 1.73 to 6.38.", "Debye temperature: 334 K, from a mean speed of 2.58 km/s, which is over the single crystal's directions and weights the slowest waves most.", "Cahill's model gives 0.92 W/(m K) at 300 K for the conductivity that its lattice would have as a glass, which is roughly the least that it could have.", "In PBEsol it is a metal, whose electrons carry and scatter heat, so Slack's estimate is left out."]}, "run_times": {"this_calculation": ["PBEsol relaxation in a fixed cell for the elastic constants, 5 runs (12 atoms, 2,166 k-points, spin-polarised): from 38 s (3 steps) to 7.2 min (6 steps) on 16 vCPUs, summing to 17 min."]}}